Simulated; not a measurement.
{"formula": "Pd2Pt8Ga", "space_group": "C2/m", "property": "orbital make-up of the electronic states", "method": {"name": "r²SCAN, with Löwdin's projections of the states", "program": "our DFT code", "known_error": "In our tests on 61 crystals, our DFT code and VASP agreed within 0.05 eV on a centre and 1 point on a share nine times in ten, but another choice of orbitals often changes a share by 10 to 60% of itself, and typically moves a centre by 0.1 eV, or by 0.3 for an early metal's d and 0.7 for a metal's p."}, "notes": ["Our DFT code projects the states on free atoms' orbitals, made orthogonal by Löwdin's method, and our own script averages over energy, so counts and shares are approximate.", "A shell's centre is the mean energy of the middle 80% of its filled states, over all its element's atoms, and its marks are the means around their 10% and 90% points. Its count includes its share of the bonds, so a formally empty shell has one too.", "Energies are from the Fermi level, and states are counted down to −12 eV, or −17 for Ga 4s and Ga 4p. A shell may have gaps between its marks, so its centre is a mean and needn't be a level. Weight in a distant band can pull a mark far out, and the centre too.", "Densities of states are of both spins, and are converged to about 5%, except beside narrow peaks and in dips. Those at the Fermi level are averaged over about 0.1 eV, so beside a steep edge they take in its tail.", "The rest of the states lies in shells that aren't named, such as most elements' outer s, or in no orbital, as between the atoms. Most metals' empty p shells aren't projected on, so their neighbours' counts and shares take in part of that weight.", "These states are calculated without spin–orbit coupling, which would split Pt 5d."], "values": {"filled_shells": {"Pd 4d": {"electrons_per_atom": 9.3, "centre_eV": -2.74, "lower_mark_eV": -5.3, "upper_mark_eV": -0.6}, "Pt 5d": {"electrons_per_atom": 8.9, "centre_eV": -3.38, "lower_mark_eV": -5.9, "upper_mark_eV": -0.8}, "Ga 4s": {"electrons_per_atom": 1.2, "centre_eV": -7.85, "lower_mark_eV": -9.9, "upper_mark_eV": -2.3}, "Ga 4p": {"electrons_per_atom": 2.2, "centre_eV": -5.08, "lower_mark_eV": -7.7, "upper_mark_eV": -1.7}}, "states_at_the_fermi_level_per_eV_per_atom": 1.07, "mean_states_per_eV_per_atom_in_ranges_from_the_fermi_level": {"−1.5 to 0 eV": 1.25, "−0.3 to 0 eV": 1.2, "0 to 0.3 eV": 0.98, "0 to 1.5 eV": 0.48}, "shares_at_the_fermi_level_percent": {"Pt 5d": 76, "Pd 4d": 18, "Ga 4p": 1, "Ga 4s": 1, "the rest": 5}, "states_at_the_fermi_level_per_eV_per_atom_of_its_element": {"Pd 4d": 1.04, "Pt 5d": 1.12, "Ga 4s": 0.06, "Ga 4p": 0.12}}, "structure": {"cell": {"a": 14.147, "b": 3.926, "c": 6.202, "beta": 105.49}, "sites": [["Pd", "4i", 0.276, 0, 0.3675], ["Pt", "4i", 0.0897, 0, 0.4379], ["Pt", "4i", 0.18, 0, 0.9106], ["Pt", "4i", 0.367, 0, 0.8269], ["Pt", "4i", 0.4545, 0, 0.2749], ["Ga", "2a", 0, 0, 0]], "relaxed_in": "r²SCAN", "starting_structure": "a calculated one from the Alexandria database"}, "ground_state": {"method": "r²SCAN", "program": "our DFT code", "energy_above_hull_meV_per_atom": 14, "magnetic_order": "none"}, "notes_on_the_results": {"notes": ["Within 1.5 eV of the Fermi level the density of states, per eV and atom and averaged over about 0.1 eV, is highest (1.38) at −1.20 eV. Within 1.5 eV of the Fermi level it is lowest (0.27) at +0.80 eV."]}, "run_times": {"this_property": ["Our DFT code, r²SCAN single point with density of states (11 atoms, 600 k-points, 3,179-point k-mesh for the density of states): 74 s on 16 vCPUs (AMD EPYC)."]}}